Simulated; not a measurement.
{"material": "amorphous SiO₂/largely crystalline HfO₂ with an oxide layer of 75% Y and 25% Ti", "family": "dipole layers between amorphous silica and largely crystalline hafnia", "design": {"dopant": "Ti", "codopant": "Y", "share": 75}, "added_cations_1e14_per_cm2": {"Ti": 1.81, "Y": 5.44}, "method": "Learned potentials made this structure. NEP89 quenched the two films, and PET-MAD relaxed them, and then, with every mass set to 25 u, melted the middle of the stack at 5000 K, held it at 3200 K for 4.5 ps, cooled it to 1400 K in 9 ps and then to 100 K, and relaxed it. r²SCAN at 500 eV (PAW, Γ point, dipole correction) then relaxed it for up to 12 steps, towards 0.12 eV/Å. Atoms tagged 0 stayed where the potentials put them, and those tagged 2 moved as one body. The undoped stacks' and crystalline oxides' values were calculated beforehand in the DFT code, with the same PAW files. A threshold shift is the vacuum step of a blank, which is the same stack with a layer of HfO₂, less this stack's.", "check_against_measurements": "This method missed its check: for six elements, differences between mean shifts were 0.32 V off, where 0.25 was allowed and predicting no change gives 0.44. That supports a large change's direction, and not its size. The other quantities are unchecked. Measured with Ti alone, in other stacks: about +0.25 V for 1 nm of its oxide (Maeng et al., Applied Physics Letters 96, 082905, 2010). Measured with Y alone, in other stacks: −0.14 V for 0.1 nm of its oxide, and −0.22 V for 0.7 nm (Zheng et al., IEEE Transactions on Electron Devices, 2022).", "limits": "There is no silicon channel, gate metal or fixed charge, and the layer was put at the interface by hand. The potentials have no explicit long-range electrostatics. PET-MAD's energies favour large dipoles more than r²SCAN's do, so it probably exaggerates differences between layers. The slab's free faces can set its gap. The melt's height is fixed by an assumed volume for each oxide, which the added thickness mostly repeats.", "note": "This is one small glass. Its step scatters from glass to glass by 0.6 to 1.2 V, depending on the layer, so only the mean of many is a prediction. A state's shares are as the DFT code divides it among the atoms, and another division would give other shares.", "zero_of_the_shifts": "The blank only adds HfO₂ to HfO₂, which should shift nothing, yet its vacuum step lies 0.26 ± 0.05 V from that of the stack with no layer, for an unknown cause. So the zero of these shifts is unsure by about that much, and those from the blank were mostly more negative than the measured ones. This layer's mean shift is negative from the blank and positive from the stack with no layer, so the calculation doesn't show which way it moves a threshold.", "threshold_shift_of_all_cells_V": {"mean": -0.217, "standard_error": 0.07, "cells": 128, "mean_from_the_stack_with_no_layer": 0.047}, "r2SCAN": {"vacuum_step_hafnia_less_silica_eV": -1.613, "slab_gap_eV": 3.427, "highest_filled_state_shares": {"O": 0.96, "Si": 0.0, "Hf": 0.03, "Y": 0.01, "Ti": 0.0}, "lowest_empty_state_shares": {"O": 0.21, "Si": 0.01, "Hf": 0.02, "Y": 0.02, "Ti": 0.75}, "threshold_shift_V": -0.212, "largest_force_left_eV_per_angstrom": 0.104, "dopants": {"Ti": {"effective_coordination_number": 3.81, "oxygen_bond_angstrom": 1.857, "share_of_its_oxygens_on_Si": 0.5, "share_of_its_oxygens_on_Hf": 0.2}, "Y": {"effective_coordination_number": 5.85, "oxygen_bond_angstrom": 2.282, "share_of_its_oxygens_on_Si": 0.27, "share_of_its_oxygens_on_Hf": 0.73}}, "Si_O_Si_bridges": 43, "oxygens_on_one_Si": 10, "O_O_bonds": 0}, "structure_from_the_learned_potentials": {"cell_angstrom": [10.5, 10.5, 29.0], "elements": "O Si O O O O O O Si Si O O O Si O O O Si O O Si O O O Si Si O Si Si Si Si O O O O O O Si Si O Si O Si O O O O O Si Si O O O Si O O O Si O O Si O Si O O Si Si O O O O O Hf O O O Hf O O O O O O O O O Hf O Hf O O O O O O O Hf O O O O O Hf O Hf O O O Hf O Hf Hf Hf O O O Hf O Hf Hf O O O Hf Hf O Hf O Hf O O Hf O O O Hf O Hf Hf Hf O Hf O O O O Y Y Ti O Y O O O Ti O Y Y O O O O O Y O", "tags": "110000110001111101010001101100011000100010010101110001001001010101101000212111222211222212122122111221111212222212121111211221222122111112122111111111111111111111111", "positions_angstrom": [[8.722, 4.293, 12.438], [0.877, 1.02, 9.265], [7.84, 9.416, 5.63], [8.157, 5.403, 7.42], [1.144, 0.239, 5.877], [3.814, 4.537, 5.618], [6.985, 9.059, 10.2], [6.39, 0.996, 9.806], [5.002, 1.686, 6.153], [2.759, 5.348, 6.58], [5.724, 2.92, 5.407], [5.097, 2.105, 12.384], [4.404, 9.6, 9.799], [3.222, 10.372, 10.614], [5.626, 4.896, 12.541], [6.76, 7.133, 11.832], [7.448, 3.324, 8.928], [9.6, 5.062, 11.32], [1.737, 1.59, 7.999], [0.826, 8.415, 12.356], [8.158, 5.497, 5.792], [0.932, 2.723, 5.679], [3.029, 6.828, 5.999], [9.142, 5.064, 9.794], [9.945, 8.159, 11.672], [9.995, 9.21, 8.683], [9.905, 8.412, 10.077], [1.233, 3.118, 11.61], [6.322, 9.556, 6.196], [4.019, 7.942, 6.615], [8.679, 4.283, 8.47], [5.19, 5.916, 10.028], [9.584, 6.543, 12.044], [1.177, 5.092, 6.479], [6.14, 9.698, 7.814], [0.122, 8.522, 5.634], [0.591, 2.504, 12.968], [4.744, 5.787, 8.477], [5.435, 4.437, 5.861], [9.903, 0.354, 8.732], [5.432, 6.22, 11.617], [5.652, 0.36, 5.536], [0.051, 3.935, 6.257], [4.238, 6.894, 12.507], [9.838, 3.474, 7.652], [5.133, 3.313, 10.019], [8.956, 8.503, 7.67], [1.699, 10.321, 10.043], [10.322, 2.72, 14.405], [6.114, 2.412, 9.067], [4.578, 7.365, 8.051], [5.369, 8.294, 5.783], [9.338, 4.465, 5.303], [7.107, 8.728, 11.788], [8.583, 6.984, 5.392], [2.973, 9.179, 6.524], [0.702, 2.212, 10.356], [1.333, 9.26, 6.481], [5.412, 1.902, 7.698], [2.842, 3.396, 11.692], [9.041, 8.372, 6.048], [3.327, 10.025, 12.193], [1.845, 1.586, 6.38], [8.646, 8.909, 12.28], [5.596, 4.886, 7.424], [4.184, 2.638, 11.161], [5.948, 9.972, 9.386], [3.397, 1.702, 5.97], [3.563, 1.415, 10.336], [3.217, 5.222, 8.163], [0.969, 8.95, 8.038], [6.674, 5.241, 5.163], [6.506, 7.776, 23.411], [3.891, 8.21, 17.592], [10.462, 6.038, 23.784], [5.672, 6.709, 15.533], [5.153, 8.552, 16.223], [9.614, 2.658, 20.104], [2.404, 9.534, 23.832], [5.209, 9.525, 23.781], [2.723, 4.279, 22.008], [0.003, 4.29, 21.821], [5.438, 0.859, 18.877], [8.407, 0.884, 18.172], [2.405, 6.028, 23.825], [7.978, 0.78, 22.02], [6.504, 0.777, 23.408], [7.65, 9.53, 23.837], [8.331, 4.314, 19.454], [0.009, 0.781, 21.824], [6.218, 1.357, 14.604], [10.454, 2.541, 23.775], [2.728, 0.779, 22.016], [3.155, 0.877, 17.426], [5.259, 7.771, 21.823], [7.981, 7.784, 22.027], [1.916, 0.517, 15.891], [0.329, 10.352, 17.236], [6.166, 9.661, 12.666], [5.252, 4.276, 21.815], [2.398, 2.533, 23.826], [8.777, 2.23, 14.506], [7.15, 0.942, 19.711], [3.678, 9.574, 20.224], [1.193, 3.333, 20.093], [0.011, 7.795, 21.832], [3.847, 5.853, 20.144], [7.975, 4.285, 22.014], [3.843, 6.028, 22.298], [7.646, 2.53, 23.826], [9.093, 6.034, 22.311], [1.255, 4.282, 23.404], [4.806, 0.341, 13.518], [5.258, 0.772, 21.82], [0.932, 9.214, 19.572], [5.208, 6.021, 23.776], [5.006, 4.31, 19.613], [1.454, 1.462, 19.494], [10.043, 7.75, 19.541], [10.077, 8.792, 16.0], [5.204, 2.529, 23.773], [4.18, 9.206, 14.672], [6.88, 2.868, 19.952], [1.261, 7.784, 23.414], [1.255, 0.783, 23.409], [5.149, 4.076, 14.99], [3.844, 9.529, 22.303], [7.65, 6.027, 23.835], [9.088, 2.534, 22.301], [9.158, 5.982, 20.213], [10.46, 9.542, 23.795], [3.839, 2.53, 22.297], [3.569, 2.74, 20.182], [6.628, 5.305, 18.981], [8.888, 9.668, 20.132], [10.326, 0.342, 19.113], [8.724, 9.884, 15.293], [6.501, 4.278, 23.403], [3.495, 0.814, 19.384], [9.097, 9.534, 22.315], [2.729, 7.782, 22.019], [7.718, 0.955, 16.035], [8.821, 4.665, 17.597], [1.042, 6.678, 18.788], [6.915, 2.713, 16.7], [1.375, 9.247, 15.112], [0.181, 5.523, 17.043], [6.832, 3.283, 13.548], [4.616, 5.728, 14.264], [0.695, 1.988, 15.534], [2.879, 7.722, 19.373], [0.642, 4.607, 11.392], [3.013, 6.226, 14.71], [9.449, 7.765, 17.637], [9.258, 5.591, 14.024], [1.06, 4.068, 18.419], [4.796, 2.186, 16.384], [6.614, 4.881, 16.715], [6.243, 10.158, 16.569], [9.994, 6.899, 15.108], [7.765, 5.109, 14.751], [3.43, 1.276, 14.789], [4.658, 3.929, 17.739], [2.584, 8.127, 13.469], [10.422, 4.346, 14.781]]}, "structure_after_r2SCAN": {"cell_angstrom": [10.5, 10.5, 29.0], "elements": "O Si O O O O O O Si Si O O O Si O O O Si O O Si O O O Si Si O Si Si Si Si O O O O O O Si Si O Si O Si O O O O O Si Si O O O Si O O O Si O O Si O Si O O Si Si O O O O O Hf O O O Hf O O O O O O O O O Hf O Hf O O O O O O O Hf O O O O O Hf O Hf O O O Hf O Hf Hf Hf O O O Hf O Hf Hf O O O Hf Hf O Hf O Hf O O Hf O O O Hf O Hf Hf Hf O Hf O O O O Y Y Ti O Y O O O Ti O Y Y O O O O O Y O", "tags": "110000110001111101010001101100011000100010010101110001001001010101101000212111222211222212122122111221111212222212121111211221222122111112122111111111111111111111111", "positions_angstrom": [[8.742, 4.293, 12.385], [0.87, 1.024, 9.256], [7.84, 9.416, 5.63], [8.157, 5.403, 7.42], [1.144, 0.239, 5.877], [3.814, 4.537, 5.618], [7.001, 9.052, 10.182], [6.404, 0.994, 9.794], [5.002, 1.686, 6.153], [2.759, 5.348, 6.58], [5.724, 2.92, 5.407], [5.106, 2.105, 12.329], [4.41, 9.608, 9.778], [3.217, 10.374, 10.58], [5.635, 4.884, 12.494], [6.796, 7.124, 11.822], [7.448, 3.324, 8.928], [9.62, 5.072, 11.283], [1.737, 1.59, 7.999], [0.855, 8.413, 12.304], [8.158, 5.497, 5.792], [0.932, 2.723, 5.679], [3.029, 6.828, 5.999], [9.148, 5.087, 9.769], [9.962, 8.163, 11.65], [9.995, 9.21, 8.683], [9.909, 8.395, 10.058], [1.244, 3.135, 11.565], [6.322, 9.556, 6.196], [4.019, 7.942, 6.615], [8.679, 4.283, 8.47], [5.21, 5.919, 10.016], [9.599, 6.55, 12.003], [1.177, 5.092, 6.479], [6.14, 9.698, 7.814], [0.122, 8.522, 5.634], [0.616, 2.509, 12.918], [4.744, 5.787, 8.477], [5.435, 4.437, 5.861], [9.903, 0.354, 8.732], [5.464, 6.221, 11.596], [5.652, 0.36, 5.536], [0.051, 3.935, 6.257], [4.272, 6.904, 12.474], [9.838, 3.474, 7.652], [5.122, 3.317, 9.978], [8.956, 8.503, 7.67], [1.689, 10.325, 10.031], [10.341, 2.731, 14.346], [6.118, 2.41, 9.056], [4.578, 7.365, 8.051], [5.369, 8.294, 5.783], [9.338, 4.465, 5.303], [7.132, 8.719, 11.767], [8.583, 6.984, 5.392], [2.973, 9.179, 6.524], [0.696, 2.231, 10.325], [1.333, 9.26, 6.481], [5.412, 1.902, 7.698], [2.85, 3.416, 11.647], [9.041, 8.372, 6.048], [3.332, 10.027, 12.156], [1.845, 1.586, 6.38], [8.668, 8.915, 12.263], [5.596, 4.886, 7.424], [4.179, 2.642, 11.12], [5.957, 9.97, 9.38], [3.397, 1.702, 5.97], [3.55, 1.418, 10.307], [3.217, 5.222, 8.163], [0.969, 8.95, 8.038], [6.674, 5.241, 5.163], [6.625, 7.782, 23.254], [3.894, 8.261, 17.482], [10.581, 6.043, 23.628], [5.666, 6.698, 15.461], [5.188, 8.549, 16.139], [9.725, 2.672, 19.955], [2.523, 9.539, 23.675], [5.328, 9.531, 23.624], [2.841, 4.284, 21.851], [0.122, 4.295, 21.664], [5.461, 0.969, 18.706], [8.444, 0.908, 18.07], [2.524, 6.034, 23.669], [8.097, 0.785, 21.863], [6.623, 0.782, 23.251], [7.769, 9.536, 23.681], [8.421, 4.314, 19.318], [0.128, 0.786, 21.668], [6.23, 1.347, 14.553], [10.573, 2.546, 23.618], [2.847, 0.784, 21.86], [3.191, 0.877, 17.305], [5.378, 7.776, 21.666], [8.1, 7.789, 21.87], [1.949, 0.527, 15.784], [0.362, 10.361, 17.125], [6.179, 9.641, 12.64], [5.371, 4.281, 21.658], [2.517, 2.538, 23.67], [8.8, 2.236, 14.429], [7.154, 0.948, 19.586], [3.805, 9.576, 20.077], [1.312, 3.352, 19.952], [0.13, 7.8, 21.675], [3.923, 5.861, 20.001], [8.094, 4.29, 21.858], [3.962, 6.033, 22.141], [7.764, 2.536, 23.669], [9.212, 6.039, 22.154], [1.374, 4.288, 23.248], [4.817, 0.354, 13.456], [5.377, 0.778, 21.663], [0.998, 9.243, 19.437], [5.326, 6.027, 23.62], [5.081, 4.322, 19.474], [1.527, 1.483, 19.344], [10.095, 7.772, 19.38], [10.115, 8.82, 15.878], [5.322, 2.534, 23.617], [4.186, 9.24, 14.635], [6.97, 2.869, 19.832], [1.379, 7.789, 23.258], [1.374, 0.788, 23.252], [5.179, 4.068, 14.909], [3.963, 9.535, 22.146], [7.769, 6.032, 23.679], [9.207, 2.539, 22.144], [9.257, 5.985, 20.064], [10.579, 9.547, 23.639], [3.958, 2.535, 22.14], [3.645, 2.751, 20.035], [6.718, 5.298, 18.876], [8.969, 9.663, 19.993], [10.379, 0.377, 18.997], [8.799, 9.931, 15.153], [6.619, 4.283, 23.246], [3.533, 0.811, 19.251], [9.216, 9.539, 22.158], [2.848, 7.787, 21.863], [7.755, 0.952, 15.958], [8.91, 4.673, 17.471], [1.095, 6.723, 18.612], [6.957, 2.73, 16.596], [1.417, 9.252, 15.016], [0.271, 5.536, 16.894], [6.855, 3.282, 13.496], [4.614, 5.708, 14.206], [0.719, 2.01, 15.477], [2.919, 7.739, 19.264], [0.662, 4.626, 11.345], [2.992, 6.177, 14.634], [9.466, 7.788, 17.503], [9.268, 5.613, 13.947], [1.181, 4.108, 18.294], [4.818, 2.22, 16.293], [6.667, 4.89, 16.617], [6.348, 10.092, 16.5], [10.044, 6.914, 14.993], [7.77, 5.138, 14.659], [3.444, 1.309, 14.691], [4.707, 3.993, 17.606], [2.61, 8.121, 13.421], [10.426, 4.356, 14.706]]}, "run_times": ["melt and quench of 2 cells with the learned potential PET-MAD, 64 runs (165 atoms): 2,120 to 9,281 s each on 4 vCPUs (AMD EPYC, Intel Xeon).", "r²SCAN relaxation, 128 runs (165 atoms): 113 to 1,138 s each on 16 vCPUs (AMD EPYC, Intel Xeon).", "HSE06 single point, 4 runs (165 atoms): 720 to 931 s each on 16 vCPUs (Intel Xeon)."]}